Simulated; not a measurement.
{"formula": "CoPO4", "space_group": "Pca2_1", "property": "band gap", "method": {"name": "HSE06, without phonons or spin–orbit coupling", "program": "dft", "known_error": "In our tests on 44 magnetic insulators of 3d metals, HSE06 missed the measured gap, mostly an edge of absorption, by 0.7 eV on average, and was usually too wide."}, "notes": ["The least direct gap is taken within one spin.", "HSE06's band edges were sought on its k-mesh, at points where the ground state's bands lie at or near their edges, and where its own levels pointed to a narrower gap. So a place that symmetry doesn't fix is usually taken from those bands, and is only rough.", "Excitations within a partly filled d shell can absorb light far below this gap.", "Coordinates of k are in the reciprocal axes of the conventional cell.", "The remaining notes are on the crystal's structure and ground state.", "r²SCAN+U can choose the wrong magnetic order, or give one to a crystal that really has none."], "caution": "The crystal's structure or ground state is in some doubt; see the notes after the results.", "structure": {"cell": {"a": 10.237, "b": 5.222, "c": 13.396}, "sites": [["Co", "4a", 0.032, 0.1009, 0], ["Co", "4a", 0.2126, 0.4821, 0.2484], ["P", "4a", 0.0373, 0.6028, 0.8743], ["P", "4a", 0.2178, 0.9865, 0.6267], ["O", "4a", -0.0047, 0.5612, 0.4665], ["O", "4a", -0.0034, 0.8804, 0.8961], ["O", "4a", 0.0367, 0.4887, 0.281], ["O", "4a", 0.0706, 1.0071, 0.6052], ["O", "4a", 0.1847, 0.5886, 0.8542], ["O", "4a", 0.2072, 0.0815, 0.0348], ["O", "4a", 0.2513, 0.1438, 0.2206], ["O", "4a", 0.2531, 0.7045, 0.6457]], "relaxed_in": "r²SCAN+U (U = 2.3 eV on Co)", "starting_structure": "a calculated one from the Materials Project"}, "values": {"band_gap_eV": 3.0, "gap_type": "between opposite spins", "valence_top_at": "near k = (0, 0.33, 0)", "conduction_bottom_at": "zone-boundary point k = (0, 0.5, 0)", "least_direct_gap_eV": 3.04, "least_direct_gap_at": "near k = (0, 0.33, 0)", "sizes_of_the_largest_moments_within_atomic_spheres_μB": {"Co": 2.98, "O": 0.14}}, "measured": ["Measured on CoPO4 (Pnma): ordered moment 3.1 μB (for Co, neutron powder diffraction)."], "ground_state": {"method": "r²SCAN+U", "program": "dft", "energy_above_hull_meV_per_atom": 69, "band_gap_eV": 1.6, "magnetic_order": "ferrimagnetic"}, "notes_on_the_results": {"notes": ["The valence top is in the spin of the positive moments, and the conduction bottom in the other.", "At their nearest, the two edges' k-points lie 0.20 Å⁻¹ apart.", "The remaining notes are on the crystal's structure and ground state.", "Another structure of this formula, one from the Materials Project in space group Cmcm, lies 54 meV per atom below the crystal.", "Another structure of this formula, one from the Materials Project in space group Pnma, lies 47 meV per atom below the crystal.", "Its opposed Co moments are equal, as in an antiferromagnet, and it counts as ferrimagnetic only because no symmetry relates their sites."]}, "run_times": {"this_property": ["HSE06 single point with band energies (48 atoms, 12 k-points, bands at 5 k-points, spin-polarised): 3.7 min on 32 vCPUs (Intel Xeon)."]}}